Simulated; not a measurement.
{"formula": "SrTaO2N", "space_group": "Cc", "property": "band gap", "method": {"name": "HSE06, without phonons or spin–orbit coupling, but for the values that name the coupling", "program": "dft", "known_error": "In our tests on 25 oxides of early transition metals to which it gave 2 to 4 eV, HSE06 missed the measured gap, mostly an edge of absorption, by 0.4 eV on average, and was usually too wide."}, "notes": ["The change that spin–orbit coupling makes to the gap is from HSE06 made self-consistent with it."], "values": {"band_gap_eV": 2.33, "gap_type": "direct", "valence_top_at": "Γ", "conduction_bottom_at": "Γ", "least_direct_gap_eV": 2.33, "band_gap_with_spin_orbit_eV": 2.27, "least_direct_gap_with_spin_orbit_eV": 2.27}, "measured": ["Measured on SrTaO2N (I4/mcm): band gap 2.1 eV.", "Measured on SrTaO2N (alloy, I4/mcm): band gap 2.11 eV.", "Measured on SrTaO2N (perovskite, I4/mcm): optical gap 2.1 eV (powder, 298 K, diffuse reflectance onset).", "Measured on SrTaO2N (perovskite, I4/mcm): optical gap 2.1 eV (powder, from absorption onset wavelength, diffuse reflectance).", "Measured on SrTaO2N (I4/mcm): optical gap 2.1 eV (powder, diffuse reflectance onset).", "Measured on SrTaO2N (perovskite, I4/mcm): optical gap 2.2 eV (diffuse reflectance)."], "structure": {"cell": {"a": 9.792, "b": 5.763, "c": 5.744, "beta": 125.68}, "sites": [["Sr", "4a", 0, 0.2493, 0], ["Ta", "4a", 0.2479, 0.2666, 0.7511], ["O", "4a", 0.2151, 0.0046, 0.4352], ["O", "4a", 0.4929, 0.1993, 0.971], ["N", "4a", 0.267, 0.4959, 0.0048]], "relaxed_in": "r²SCAN", "starting_structure": "a calculated one from the Open Quantum Materials Database"}, "ground_state": {"method": "r²SCAN", "program": "dft", "energy_above_hull_meV_per_atom": 0, "band_gap_eV": 1.66, "band_gap_with_spin_orbit_eV": 1.6, "magnetic_order": "none"}, "notes_on_the_results": {"notes": ["The remaining notes are on the crystal's structure and ground state.", "The crystal's relaxation began in space group P1 with 10 atoms in the primitive cell, and ended within 0.03 Å of the higher symmetry of space group Cc."]}, "run_times": {"this_property": ["HSE06 single point (10 atoms, 4×4×4 k-mesh): 15 s on 16 vCPUs (AMD EPYC).", "HSE06 single point with band energies (10 atoms, 3×3×3 k-mesh, bands at 1 k-point): 13 s on 16 vCPUs (AMD EPYC).", "HSE06+SOC single point with band energies (10 atoms, 3×3×3 k-mesh, bands at 1 k-point): 79 s on 16 vCPUs (AMD EPYC).", "Together these used 29 vCPU-minutes."]}}